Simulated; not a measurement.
{"formula": "Ba5Zn2Sn", "space_group": "I4/mcm", "property": "plasma frequency and Fermi velocity", "method": {"name": "r²SCAN", "program": "The DFT code and BoltzTraP2 26.3.1", "known_error": "In our tests on 28 metals, its plasma frequencies missed the measured ones by 13% in the median and were mostly too high, most of all in the magnets Fe and FeSn, at 1.7 and 2.6 times the measured."}, "notes": ["BoltzTraP2 interpolated the bands from 152 irreducible k-points. The sums over the Fermi surface are at 300 K, without spin–orbit coupling, averaged over magnetic domains. The plasma frequency is Drude's, unscreened. All electrons are taken to have one mean free path λ, which isn't calculated. Correlations that make electrons heavier are left out.", "These are the figures of the magnetic order that is given, and can change much with that order.", "The remaining notes are on the crystal's structure and ground state.", "r²SCAN can give a metal moments that are too large, or that the real one lacks, and can choose the wrong order."], "caution": "The crystal's structure or ground state is in some doubt; see the notes after the results.", "values": {"plasma_frequency_eV": 1.28, "rms_fermi_velocity_1e5_m_per_s": 1.94, "resistivity_times_mean_free_path_1e-16_ohm_m2": 65.5, "lowest_plasma_frequency_eV": 0.84, "highest_plasma_frequency_eV": 1.46, "resistivity_times_mean_free_path_along_best_axis_1e-16_ohm_m2": 54.0, "resistivity_times_mean_free_path_along_worst_axis_1e-16_ohm_m2": 114, "spin_polarisation_of_current_percent": 14}, "structure": {"cell": {"a": 8.854, "c": 17.006}, "sites": [["Ba", "4c", 0, 0, 0], ["Ba", "16l", 0.1804, 0.6804, 0.146], ["Zn", "8h", 0.3986, 0.8986, 0], ["Sn", "4a", 0, 0, 0.25]], "relaxed_in": "r²SCAN", "starting_structure": "a calculated one from the Alexandria database"}, "ground_state": {"method": "r²SCAN", "program": "dft", "energy_above_hull_meV_per_atom": 35, "magnetic_order": "ferromagnetic"}, "notes_on_the_results": {"notes": ["The plasma frequency is 1.46 eV in the ab plane and 0.84 along c, with a root mean square of 1.28.", "The resistivity times λ is 54.0 × 10⁻¹⁶ Ω m² in the ab plane and 114 along c, with a harmonic mean of 65.5.", "The mean plasma frequency is 0.97 eV for the majority spin and 0.84 eV for the minority spin, which add in squares. In these sums the two spins have 0.45 and 0.24 states per eV and atom, with root-mean-square velocities of 1.82 and 2.15 × 10⁵ m/s. With one relaxation time, the current's spin polarisation is 14%, in favour of the majority spin.", "The remaining notes are on the crystal's structure and ground state.", "A distortion to a lower symmetry strains the crystal by up to 0.3% and shifts atoms by up to 0.03 Å, which is averaged out in the structure that is given."]}, "run_times": {"this_property": ["r²SCAN single point with band energies, 5 runs (16 atoms, 128 k-points, spin-polarised): from 90 s (bands at 30 k-points) to 5.5 min (bands at 320 k-points) on 16 vCPUs (AMD EPYC), summing to 16 min.", "BoltzTraP2, band interpolation and Boltzmann transport, 3 runs (16 atoms, 19 bands): from 3 s (65 irreducible k-points) to 4 s (30 irreducible k-points) on 4 vCPUs (Intel Xeon), summing to 10 s.", "Together these used 4.4 vCPU-hours."]}}